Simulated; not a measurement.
{"formula": "Zr5In3Se", "space_group": "P6_3/mcm", "property": "relaxed structure and formation energy", "method": {"name": "r²SCAN", "program": "dft", "known_error": "On alloys and other crystals with few anions or none in our tests, it missed measured formation enthalpies by 0.05 eV per atom and volumes by 1.5% on average. Its competing phases and elements may have used any of our builds. Put on one zero, their energies agreed within 0.13 meV per atom in nine of ten, but about one magnetic run in fifty ended in another state."}, "notes": ["A learned potential took the relaxation's first steps, and DFT finished it. No distortion of lower symmetry was looked for, except any that an order of spins or orbitals brings, so the crystal may be unstable against one.", "The hull is built from a list of measured and predicted phases of these elements, in the same method. Most of those were relaxed by a learned potential and then loosely by DFT, which in a few left the potential's cell as it was.", "In our tests the cohesive energies of 22 transition metals missed by 0.4 eV per atom on average, and a compound carries its elements' errors in proportion.", "The states at the Fermi level are averaged over about 0.1 eV.", "A label such as Zr1 counts that element's sites, in the structure's order.", "Our list of phases has no other structure of this formula, so none was compared."], "values": {"formation_energy_eV_per_atom": -0.665, "energy_above_hull_meV_per_atom": 0, "cohesive_energy_eV_per_atom": 4.91, "band_gap_eV": 0.0, "states_at_fermi_level_per_eV_per_atom": 0.61, "unenhanced_sommerfeld_coefficient_mJ_per_K2_per_mol_of_atoms": 1.44, "density_g_per_cm3": 7.38, "volume_Å3_per_atom": 22.0, "magnetic_order": "none", "dimensions_of_bonding": 3, "is_polar": false, "nearest_neighbours_Å": {"Zr–Se": 2.69, "Zr–In": 3.0}, "neighbours": {"Zr1": "6 In at 3.06 Å and 8 Zr (2 at 3.07 and 6 at 3.60 Å)", "Zr2": "2 Se at 2.69 Å (70° apart), 5 In (3 at 3.00 and 2 at 3.30 Å) and 10 Zr (4 at 3.60, 4 at 3.79 and 2 at 3.83 Å)", "In": "9 Zr (3 at 3.00, 4 at 3.06 and 2 at 3.30 Å) and 2 In at 3.56 Å", "Se": "6 Zr at 2.69 Å and 2 Se at 3.07 Å"}, "lowest_mixture_of_other_formulas": [{"formula": "Zr5In3", "space_group": "I4/mcm", "share_of_atoms": 0.444, "formation_energy_eV_per_atom": -0.375, "structure_is_by_analogy": true}, {"formula": "ZrIn", "space_group": "P4/mmm", "share_of_atoms": 0.333, "formation_energy_eV_per_atom": -0.434, "structure_is_from": "the Materials Project"}, {"formula": "ZrSe", "space_group": "P-6m2", "share_of_atoms": 0.222, "formation_energy_eV_per_atom": -1.554, "structure_is_from": "the Materials Project"}], "energy_above_that_mixture_meV_per_atom": -8}, "structure": {"cell": {"a": 8.625, "c": 6.146}, "sites": [["Zr", "4d", "1/3", "2/3", 0], ["Zr", "6g", 0.2565, 0, 0.25], ["In", "6g", 0.6041, 0, 0.25], ["Se", "2b", 0, 0, 0]], "relaxed_in": "r²SCAN", "before_relaxation": {"source": "a guess, made by putting other elements into another crystal's structure, and relaxing or resizing it with learned potentials", "space_group": "P6_3/mcm", "cell": {"a": 8.654, "c": 6.095}, "sites": [["Zr", "4d", "1/3", "2/3", 0], ["Zr", "6g", 0.2585, 0, 0.25], ["In", "6g", 0.6036, 0, 0.25], ["Se", "2b", 0, 0, 0]]}}, "notes_on_the_results": {"notes": ["The formation energy is relative to ω-Zr (lower in r²SCAN than its usual form), tetragonal In and trigonal Se.", "The relaxed crystal is itself among the listed phases, one built by analogy with a form of Zr₅Sn₃Se.", "No lower state came from starting with parallel or opposed spins. The first, coarse run had moments, which died in the relaxation."]}, "run_times": {"relaxation_and_ground_state": ["The learned potential PET-MAD, first guess at the structure, which DFT may not use (18 atoms): 13 s on 4 vCPUs (Intel Xeon).", "r²SCAN single point, 7 runs (18 atoms): from 16 s (96 k-points, light settings) to 43 s (96 k-points, spin-polarised, light settings) on 4 vCPUs (AMD EPYC), summing to 3.6 min.", "r²SCAN single point, 4 runs: from 11 s (18 atoms, 96 k-points, spin-polarised, light settings) to 56 s (36 atoms, 48 k-points, spin-polarised, light settings) on 16 vCPUs (AMD EPYC), summing to 2.0 min.", "r²SCAN relaxation, 2 runs (18 atoms, 150 k-points, spin-polarised, 5 steps): 29 to 38 s each on 16 vCPUs (AMD EPYC).", "r²SCAN single point with band energies (18 atoms, 175 k-points, bands at 78 k-points): 22 s on 16 vCPUs (AMD EPYC).", "Together these used 71 vCPU-minutes."]}}